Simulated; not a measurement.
{"formula": "Er3Ru2Ge3", "space_group": "Cmcm", "property": "orbital make-up of the electronic states", "method": {"name": "r²SCAN, with Löwdin's projections of the states", "program": "our DFT code", "known_error": "In our tests on 61 crystals, our DFT code and VASP agreed within 0.05 eV on a centre and 1 point on a share nine times in ten, but another choice of orbitals often changes a share by 10 to 60% of itself, and typically moves a centre by 0.1 eV, or by 0.3 for an early metal's d and 0.7 for a metal's p."}, "notes": ["Our DFT code projects the states on free atoms' orbitals, made orthogonal by Löwdin's method, and our own script averages over energy, so counts and shares are approximate.", "A shell's centre is the mean energy of the middle 80% of its filled states, over all its element's atoms, and its marks are the means around their 10% and 90% points. Its count includes its share of the bonds, so a formally empty shell has one too.", "Energies are from the Fermi level, and states are counted down to −12 eV, or −17 for Er 5d, Ge 4s and Ge 4p. A shell may have gaps between its marks, so its centre is a mean and needn't be a level. Weight in a distant band can pull a mark far out, and the centre too.", "Densities of states are of both spins, and are converged to about 5%, except beside narrow peaks and in dips. Those at the Fermi level are averaged over about 0.1 eV, so beside a steep edge they take in its tail.", "The rest of the states lies in shells that aren't named, such as most elements' outer s, or in no orbital, as between the atoms. Most metals' empty p shells aren't projected on, so their neighbours' counts and shares take in part of that weight.", "The d shell of Er is wide enough to take in part of the neighbours' states, so its weight in the filled states and at the Fermi level can be too high.", "The remaining notes are on the crystal's structure and ground state.", "Er is calculated as trivalent, with its 4f electrons held in the core, so their moment and levels are left out. Its PAW file is pslibrary's, regenerated with an added f projector that was set by agreement with VASP."], "values": {"filled_shells": {"Er 5d": {"electrons_per_atom": 2.0, "centre_eV": -2.37, "lower_mark_eV": -7.3, "upper_mark_eV": -0.4}, "Ru 4d": {"electrons_per_atom": 7.5, "centre_eV": -2.22, "lower_mark_eV": -4.3, "upper_mark_eV": -0.7}, "Ge 4s": {"electrons_per_atom": 1.3, "centre_eV": -9.02, "lower_mark_eV": -10.4, "upper_mark_eV": -5.6}, "Ge 4p": {"electrons_per_atom": 2.9, "centre_eV": -3.03, "lower_mark_eV": -5.0, "upper_mark_eV": -0.9}}, "states_at_the_fermi_level_per_eV_per_atom": 0.36, "mean_states_per_eV_per_atom_in_ranges_from_the_fermi_level": {"−1.5 to 0 eV": 0.82, "−0.3 to 0 eV": 0.46, "0 to 0.3 eV": 0.29, "0 to 1.5 eV": 0.54}, "shares_at_the_fermi_level_percent": {"Er 5d": 39, "Ru 4d": 34, "Ge 4p": 18, "Ge 4s": 2, "the rest": 7}, "states_at_the_fermi_level_per_eV_per_atom_of_its_element": {"Er 5d": 0.37, "Ru 4d": 0.49, "Ge 4s": 0.018, "Ge 4p": 0.18}}, "structure": {"cell": {"a": 4.221, "b": 10.698, "c": 13.786}, "sites": [["Er", "4c", 0, 0.1472, 0.25], ["Er", "8f", 0, 0.4211, 0.1125], ["Ru", "8f", 0, 0.2869, 0.5824], ["Ge", "4c", 0, 0.8372, 0.25], ["Ge", "8f", 0, 0.1157, 0.0407]], "relaxed_in": "r²SCAN", "starting_structure": "a calculated one from the Materials Project"}, "ground_state": {"method": "r²SCAN", "program": "our DFT code", "energy_above_hull_meV_per_atom": 0, "magnetic_order_without_4f_moments": "none"}, "notes_on_the_results": {"notes": ["Within 1.5 eV of the Fermi level the density of states, per eV and atom and averaged over about 0.1 eV, is highest (1.13) at −1.20 eV. Within 1.5 eV of the Fermi level it is lowest (0.27) at +0.20 eV."]}, "run_times": {"this_property": ["Our DFT code, r²SCAN single point with density of states (16 atoms, 243 k-points, 1,445-point k-mesh for the density of states): 64 s on 16 vCPUs (AMD EPYC)."]}}